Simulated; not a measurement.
{"material": "an amorphous solid of 5.0% Ga, 20.0% Ge, 75.0% Se by atoms", "nominal_atomic_percent": {"Ga": 5.0, "Ge": 20.0, "Se": 75.0}, "how_its_cells_were_made": "A learned potential (a NEP) cooled 6 melts of about 100 atoms (starting temperature 1200 K) at 0.7 K/ps, under 0.3 GPa, and another, PET-MAD, annealed them. VASP, in r²SCAN+rVV10 without spin, then relaxed each glass's atoms and volume at 0 K. The melts were cooled under a load, which was chosen to bring six trial glasses near their measured densities. So fast a quench leaves more disorder than a real glass has, and the composition may really crystallise or unmix.", "cells": 6, "density": {"method": "The volume that VASP's r²SCAN+rVV10 gave after the learned potential's quench.", "known_error": "It was about 4% under the measured density in 32 chalcogenide glasses and films.", "g_per_cm3": 4.22}, "thermal_conductivity": {"method": "Calculated by the harmonic theory of Allen and Feldman, in r²SCAN+rVV10 without spin, by our plane-wave PAW DFT code. That relaxed each cell's atoms again at its volume, to 0.003 eV/Å, and found its force constants by perturbation theory, at 420 eV and Γ. They were interpolated to 4×4×4 wavevectors, with the long-ranged forces of the Born charges. Those forces are left out in cells 1, 2 and 6, where the filled and empty levels at that k-point, which may be a defect's, lie within 0.5 eV, and the levels there are smeared by 0.05 eV. A mode's diffusivity sums its couplings to the others by the heat flux, and we gave that sum's delta function a Gaussian's standard deviation of 0.38 to 0.4 meV, which is four spacings of the lower half of the modes. The modes have Bose–Einstein statistics, and the structure is frozen at every temperature. Anharmonicity, the long free paths of sound waves, any electrons' heat and a film's interfaces are left out.", "known_error": "It usually reads low, and it failed its check on changes. For about 35 chalcogenide glasses and films at room temperature, it gave a median of about 0.75 of the measured value, and 0.6 to 1.15 for eight in ten. Most bulk selenides read about 0.7, as did Ge₂Sb₂Te₅, the best-measured film, while one laboratory's films and two Te-rich glasses mostly read high. It followed the changes among bulk Ge–Ga–Se glasses, but among like tellurides it did worse than assuming none. Other temperatures are unchecked, and many such glasses soften or crystallise below 600 K.", "numerical_tests": "In tests on about ten chalcogenide cells, another k-point moved the value at 300 K by up to 4%, and the recommended 500 eV by about 1% at most. Leaving out the Born charges' forces lowered it by 2 to 6%. VASP's force constants, with our own sum, gave 7% more in one cell. Twice the atoms moved GeSe₂'s by −1 ± 3%.", "at_300_k_w_per_m_k": 0.143, "its_standard_error_over_the_cells": 0.004, "by_cell_at_300_k_w_per_m_k": {"1": 0.132, "2": 0.138, "3": 0.141, "4": 0.161, "5": 0.14, "6": 0.145}, "thermal_diffusivity_at_300_k_mm2_per_s": 0.111, "by_temperature_w_per_m_k": {"100 K": 0.128, "150 K": 0.136, "200 K": 0.14, "250 K": 0.142, "300 K": 0.143, "400 K": 0.144, "500 K": 0.145, "600 K": 0.145}}, "minimum_thermal_conductivity": {"method": "Cahill and Pohl's formula, for comparison, with the speeds of sound from Voigt's averages of VASP's r²SCAN+rVV10 elastic constants. For those a learned potential proposed how the ions follow a strain.", "known_error": "It reads high. For about 35 chalcogenides, the value at 300 K was a median 1.3 times the measured one, and 1.1 to 2.1 for eight in ten. Such cells' Young's moduli average about 14% under the measured ones, so the speeds are probably a little low.", "longitudinal_and_transverse_speeds_km_per_s": [2.14, 1.18], "at_300_k_w_per_m_k": 0.25, "at_high_temperature_w_per_m_k": 0.26}, "thermodynamics": {"method": "Our harmonic sums over the same r²SCAN+rVV10 modes of our DFT code, at constant volume.", "known_error": "They weren't checked against measurements. They leave out anharmonicity, expansion, the glass transition and the configurational entropy.", "heat_capacity_j_per_g_k": {"100 K": 0.219, "150 K": 0.264, "200 K": 0.286, "250 K": 0.298, "300 K": 0.305, "400 K": 0.313, "500 K": 0.316, "600 K": 0.318}, "vibrational_entropy_at_300_k_j_per_k_and_mole_of_atoms": 40.7, "zero_point_energy_mev_per_atom": 27.7}, "vibrations": {"method": "Our sums over the same harmonic r²SCAN+rVV10 modes and Allen–Feldman diffusivities of our DFT code, with the cells pooled. A participation ratio is 1 where all atoms share a mode's energy equally.", "known_error": "They weren't checked against measurements. In four cells of various glasses, VASP's wavenumbers agreed within about 5 cm⁻¹ (root mean square). So small a cell describes the lowest band poorly, and overstates a localised mode's participation ratio.", "columns": ["per cent of the modes", "their mean diffusivity in mm²/s", "per cent of the conductivity at 300 K", "their mean participation ratio at Γ", "per cent of the infrared intensity at Γ, by the Born charges of cells 3, 4 and 5"], "by_wavenumber_per_cm": {"0 to 20": [2.7, 0.442, 11.5, 0.41, 0.1], "20 to 40": [8.3, 0.285, 22.7, 0.47, 0.5], "40 to 60": [9.8, 0.208, 19.3, 0.45, 1.2], "60 to 80": [11.1, 0.155, 16.3, 0.45, 2.0], "80 to 100": [10.4, 0.116, 11.4, 0.43, 3.2], "100 to 120": [8.1, 0.087, 6.6, 0.38, 3.0], "120 to 140": [5.7, 0.058, 3.1, 0.29, 1.8], "140 to 160": [1.7, 0.02, 0.3, 0.16, 0.5], "160 to 180": [1.4, 0.006, 0.1, 0.06, 1.3], "180 to 200": [5.4, 0.016, 0.8, 0.12, 3.8], "200 to 220": [4.2, 0.012, 0.4, 0.11, 4.3], "220 to 240": [4.5, 0.019, 0.7, 0.12, 13.4], "240 to 260": [7.3, 0.035, 2.1, 0.19, 27.0], "260 to 280": [8.8, 0.037, 2.7, 0.2, 20.3], "280 to 300": [6.1, 0.026, 1.3, 0.15, 9.5], "300 to 320": [3.8, 0.021, 0.6, 0.1, 6.4], "320 to 340": [0.4, 0.011, 0.0, 0.06, 1.7]}}, "dielectric_response": {"method": "Perturbation theory in r²SCAN+rVV10 by our DFT code, on one shifted k-point, with the ions' part from the harmonic modes at Γ. One soft mode can dominate that part in a cell, so these are medians over cells 3, 4 and 5.", "known_error": "These weren't checked against measurements, and defect levels in a quenched cell's gap can inflate them. In 99 chalcogenide cells the electronic constant was a median 6% above that of a method in VASP, and the static one 9%.", "electronic_dielectric_constant": 6.55, "static_dielectric_constant": 9.16, "mean_born_charges_e": {"Ga": 2.22, "Ge": 2.43, "Se": -0.78}}, "run_times": ["melt and quench on a learned NEP in LAMMPS, and an anneal on PET-MAD-S 1.6, 6 runs (98 to 102 atoms): 668 to 1,704 s each on 4 vCPUs (AMD EPYC, Intel Xeon).", "r²SCAN+rVV10 relaxation, perturbation theory and Allen–Feldman sums in our DFT code, 3 runs (98 to 102 atoms): 3,418 to 3,940 s each on 16 vCPUs (AMD EPYC).", "r²SCAN+rVV10 relaxation, perturbation theory with a field and Allen–Feldman sums in our DFT code, 3 runs (98 to 102 atoms): 3,003 to 4,531 s each on 16 vCPUs (AMD EPYC)."]}